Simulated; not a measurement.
{"formula": "C15H17N3O2", "space_group": "P-1", "property": "relaxed structure and formation energy", "method": {"name": "r²SCAN+rVV10", "program": "dft", "known_error": "On molecular and organic crystals with hydrogen in our tests, none with a Hubbard U, it put 14 formation energies 0.1 eV per atom below their measured enthalpies, and made volumes 5% too small, on average. Its competing phases and elements may have used any of our builds. Put on one zero, their energies agreed within 0.13 meV per atom in nine of ten, but about one magnetic run in fifty ended in another state."}, "notes": ["The hull is built from a list of measured and predicted phases of these elements, in the same method. Most of those were relaxed by a learned potential and then loosely by DFT, which in a few left the potential's cell as it was.", "The formation energy leaves out zero-point energy, which matters with so much hydrogen.", "The cohesive energy is relative to free atoms, and not to free molecules.", "An organic compound can lie far above the hull and still keep, since its bonds change only over high barriers.", "The groups are judged by their atoms' distances, and leave out bonds to metals.", "A label such as C1 counts that element's sites, in the structure's order.", "The formation energy is relative to graphite, H₂ molecules, O₂ molecules and N₂ molecules.", "Our list of phases has no other structure of this formula, so none was compared.", "In a crystal of molecules, the gap in r²SCAN+rVV10 was typically 35 to 45% narrower than by G₀W₀ in our tests."], "values": {"formation_energy_eV_per_atom": -0.141, "energy_above_hull_meV_per_atom": 189, "cohesive_energy_eV_per_atom": 4.88, "band_gap_eV": 3.89, "gap_is_direct": false, "least_direct_gap_eV": 3.91, "density_g_per_cm3": 1.41, "volume_Å3_per_atom": 8.64, "magnetic_order": "none", "covalent_groups_of_non_metals_per_formula_unit": {"C15H17N3O2": 1}, "dimensions_of_bonding": 0, "is_polar": false, "nearest_neighbours_Å": {"C–H": 1.08, "C–O": 1.22, "C–C": 1.33, "C–N": 1.36}, "neighbours": {"C1 and C11": "3 H at 1.09 Å and 1 C at 1.52 to 1.53 Å", "C2": "2 C at 1.39 Å and 1 N at 1.42 Å", "C3, C4, C8, C12 and C14": "1 H at 1.08 Å and 2 C at 1.39 Å (C–C–C 119 to 121°)", "C5 and C7": "1 H at 1.08 to 1.09 Å and 2 C (1 at 1.33 and 1 at 1.49 to 1.50 Å) (C–C–C 122 to 125°)", "C6": "1 H at 1.10 Å and 3 C (1 at 1.52, 1 at 1.53 and 1 at 1.55 Å)", "C9": "1 H at 1.10 Å, 1 N at 1.45 Å and 2 C at 1.50 and 1.55 Å", "C10 and C13": "1 O at 1.22 Å and 2 N at 1.36 to 1.41 Å", "C15": "2 H at 1.10 Å (107° apart), 1 N at 1.47 Å and 1 C at 1.49 Å (N–C–C 111°)", "H1, H2, H3, H4, H5, H6, H7, H8, H9, H10, H11, H12, H13, H14, H15, H16 and H17": "1 C at 1.08 to 1.10 Å", "O1 and O2": "1 C at 1.22 Å", "N1": "3 C (1 at 1.39, 1 at 1.41 and 1 at 1.42 Å)", "N2 and N3": "2 C at 1.36 to 1.47 Å and 1 N at 1.40 Å"}, "lowest_mixture_of_other_formulas": [{"formula": "NH3·H2O", "space_group": "Pbca", "share_of_atoms": 0.378, "formation_energy_eV_per_atom": -0.675}, {"formula": "C", "share_of_atoms": 0.378}, {"formula": "CH4", "space_group": "I-43m", "share_of_atoms": 0.135, "formation_energy_eV_per_atom": -0.258, "structure_is_from": "the Materials Project"}, {"formula": "NH3", "space_group": "P2_13", "share_of_atoms": 0.108, "formation_energy_eV_per_atom": -0.365, "structure_is_from": "the Materials Project"}], "energy_above_that_mixture_meV_per_atom": 189}, "structure": {"cell": {"a": 7.469, "b": 8.213, "c": 12.298, "alpha": 70.45, "beta": 84.79, "gamma": 64.29}, "sites": [["C", "2i", 0.0177, 0.4731, 0.1705], ["C", "2i", 0.0144, 0.9867, 0.2481], ["C", "2i", 0.0494, 0.9386, 0.8683], ["C", "2i", 0.1221, 0.9965, 0.6668], ["C", "2i", 0.1623, 0.5849, 0.599], ["C", "2i", 0.1813, 0.3792, 0.808], ["C", "2i", 0.206, 0.5145, 0.512], ["C", "2i", 0.2522, 0.8456, 0.9001], ["C", "2i", 0.2835, 0.4804, 0.7122], ["C", "2i", 0.3222, 0.9077, 0.3599], ["C", "2i", 0.3139, 0.2663, 0.9196], ["C", "2i", 0.3245, 0.905, 0.6994], ["C", "2i", 0.3457, 0.7226, 0.2497], ["C", "2i", 0.3899, 0.8295, 0.8155], ["C", "2i", 0.374, 0.3275, 0.5158], ["H", "2i", 0.0059, 0.6301, 0.8573], ["H", "2i", 0.0592, 0.0463, 0.0668], ["H", "2i", 0.0338, 0.7188, 0.5921], ["H", "2i", 0.0897, 0.5441, 0.1027], ["H", "2i", 0.072, 0.0527, 0.5765], ["H", "2i", 0.1203, 0.3946, 0.2473], ["H", "2i", 0.114, 0.5912, 0.4316], ["H", "2i", 0.1541, 0.2806, 0.7771], ["H", "2i", 0.2354, 0.2042, 0.9879], ["H", "2i", 0.3006, 0.7845, 0.9911], ["H", "2i", 0.3112, 0.5797, 0.7418], ["H", "2i", 0.3176, 0.2334, 0.5009], ["H", "2i", 0.3527, 0.3602, 0.9481], ["H", "2i", 0.4309, 0.8943, 0.6331], ["H", "2i", 0.4516, 0.1488, 0.9103], ["H", "2i", 0.4746, 0.3488, 0.4474], ["H", "2i", 0.4518, 0.2439, 0.16], ["O", "2i", 0.2564, 0.023, 0.4118], ["O", "2i", 0.3019, 0.6605, 0.1843], ["N", "2i", 0.2218, 0.8858, 0.2799], ["N", "2i", 0.4784, 0.3504, 0.6894], ["N", "2i", 0.4852, 0.2305, 0.6287]], "relaxed_in": "r²SCAN+rVV10", "before_relaxation": {"source": "a measured one from the Crystallography Open Database", "space_group": "P-1", "cell": {"a": 7.641, "b": 8.417, "c": 12.521, "alpha": 71.4, "beta": 85.49, "gamma": 63.19}, "sites": [["C", "2i", 0.0096, 0.4822, 0.1795], ["C", "2i", 0.0134, 0.9923, 0.2473], ["C", "2i", 0.0451, 0.9278, 0.867], ["C", "2i", 0.1238, 0.9922, 0.6723], ["C", "2i", 0.1684, 0.575, 0.5961], ["C", "2i", 0.1887, 0.373, 0.7986], ["C", "2i", 0.2138, 0.5053, 0.5111], ["C", "2i", 0.244, 0.8302, 0.9016], ["C", "2i", 0.2872, 0.4729, 0.7084], ["C", "2i", 0.3165, 0.9105, 0.3614], ["C", "2i", 0.3186, 0.2563, 0.9086], ["C", "2i", 0.3224, 0.8956, 0.7082], ["C", "2i", 0.3446, 0.7268, 0.2525], ["C", "2i", 0.3826, 0.8144, 0.822], ["C", "2i", 0.3835, 0.3209, 0.5147], ["H", "2i", 0.0109, 0.6047, 0.8486], ["H", "2i", 0.0502, 0.0602, 0.0787], ["H", "2i", 0.0571, 0.6933, 0.5858], ["H", "2i", 0.0724, 0.5466, 0.123], ["H", "2i", 0.0826, 0.0468, 0.594], ["H", "2i", 0.0943, 0.412, 0.25], ["H", "2i", 0.1325, 0.5778, 0.4426], ["H", "2i", 0.1647, 0.287, 0.7688], ["H", "2i", 0.2491, 0.1995, 0.9647], ["H", "2i", 0.2855, 0.7741, 0.9798], ["H", "2i", 0.3003, 0.567, 0.7355], ["H", "2i", 0.3346, 0.2407, 0.497], ["H", "2i", 0.3497, 0.3372, 0.937], ["H", "2i", 0.4178, 0.8853, 0.654], ["H", "2i", 0.4407, 0.1571, 0.8949], ["H", "2i", 0.4737, 0.342, 0.4569], ["H", "2i", 0.4811, 0.2523, 0.1543], ["O", "2i", 0.2487, 0.0252, 0.4116], ["O", "2i", 0.3037, 0.6665, 0.1873], ["N", "2i", 0.2195, 0.8874, 0.2826], ["N", "2i", 0.4825, 0.3459, 0.6861], ["N", "2i", 0.491, 0.2246, 0.6272]]}}, "measured": ["Measured at 180 K: a = 7.641 Å, b = 8.417 Å, c = 12.521 Å, α = 71.40°, β = 85.49° and γ = 63.19° (Kumarn et al., Organic & Biomolecular Chemistry, 2007; COD 7151157). The relaxed volume is 5.9% smaller. In the measured cell, the relaxed fractional coordinates put every atom but H within 0.18 Å of its measured place, and every H within 0.31 Å. A measured place of H is often rough, above all where it was found with X-rays, which hardly see H and put it too near the atom that it is bonded to."], "notes_on_the_results": {"notes": ["DFT reaches this structure both by itself and after a learned potential has taken the relaxation's first steps. No distortion of lower symmetry was looked for, except any that an order of spins or orbitals brings, so the crystal may be unstable against one.", "Its volume ends 6% smaller than in the measured structure from which it began. The calculation leaves out thermal and zero-point expansion.", "The strongest bonds, judged by their lengths, form separate C₁₅H₁₇O₂N₃ groups, and the shortest contact between those is H–H at 2.18 Å. Between atoms other than H it is C–O at 3.16 Å.", "No moments survive from a start with parallel spins.", "The band gap is indirect, from the zone-boundary point k = (0.5, 0, −0.5) to Γ. The least direct gap lies at the zone-boundary point k = (0, 0, 0.5). Here k is in the reciprocal axes of the conventional cell."]}, "run_times": {"relaxation_and_ground_state": ["The learned potential PET-MAD, first guess at the structure, which DFT may not use (74 atoms): 41 s on 4 vCPUs (Intel Xeon).", "r²SCAN+rVV10 single point, 2 runs (74 atoms, 18 k-points, spin-polarised): 9 to 11 s each on 16 vCPUs (AMD EPYC).", "r²SCAN+rVV10 relaxation, 4 runs (74 atoms): from 6 s (18 k-points, 2 steps) to 88 s (18 k-points, 15 steps) on 16 vCPUs, summing to 2.5 min.", "r²SCAN+rVV10 single point with band energies, 2 runs (74 atoms, 18 k-points): 12 s (bands at 44 k-points) and 18 s (bands at 95 k-points) on 16 vCPUs (AMD EPYC).", "Together these used 56 vCPU-minutes."]}}